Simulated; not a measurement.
{"formula": "AgPSe4", "space_group": "P-1", "property": "orbital make-up of the electronic states", "method": {"name": "r²SCAN+rVV10, with Löwdin's projections of the states", "program": "our DFT code", "known_error": "In our tests on 61 crystals, our DFT code and VASP agreed within 0.05 eV on a centre and 1 point on a share nine times in ten, but another choice of orbitals often changes a share by 10 to 60% of itself, and typically moves a centre by 0.1 eV, or by 0.3 for an early metal's d and 0.7 for a metal's p."}, "notes": ["Our DFT code projects the states on free atoms' orbitals, made orthogonal by Löwdin's method, and our own script averages over energy, so counts and shares are approximate.", "A shell's centre is the mean energy of the middle 80% of its filled states, over all its element's atoms, and its marks are the means around their 10% and 90% points. Its count includes its share of the bonds, so a formally empty shell has one too.", "Energies are from the valence-band top, and states are counted down to −12 eV, or −17 for P 3p and Se 4p. A shell may have gaps between its marks, so its centre is a mean and needn't be a level. Weight in a distant band can pull a mark far out, and the centre too.", "The shares of the highest filled and the lowest empty state are means over any states that are degenerate with them. Those within 0.3 eV can differ, since a flatter band nearby can outweigh that state.", "The rest of the states lies in shells that aren't named, such as most elements' outer s, or in no orbital, as between the atoms. Most metals' empty p shells aren't projected on, so their neighbours' counts and shares take in part of that weight.", "These states are calculated without spin–orbit coupling, which would split Se 4p.", "The remaining notes are on the crystal's structure and ground state.", "r²SCAN+rVV10 puts Cu's and Ag's filled d levels too high, so such a compound's gap is typically 0.6 to 1.1 eV too narrow, and can close."], "caution": "The crystal's structure or ground state is in some doubt; see the notes after the results.", "values": {"filled_shells": {"Ag 4d": {"electrons_per_atom": 9.5, "centre_eV": -4.75, "lower_mark_eV": -5.9, "upper_mark_eV": -3.4}, "P 3p": {"electrons_per_atom": 2.9, "centre_eV": null, "lower_mark_eV": null, "upper_mark_eV": -3.4}, "Se 4p": {"electrons_per_atom": 4.4, "centre_eV": -2.47, "lower_mark_eV": -6.0, "upper_mark_eV": -0.5}}, "shares_within_0.3_eV_of_the_valence_band_top_percent": {"Se 4p": 95, "Ag 4d": 2, "P 3p": 1, "the rest": 2}, "shares_within_0.3_eV_of_the_conduction_band_bottom_percent": {"Se 4p": 80, "Ag 4d": 15, "P 3p": 1, "the rest": 4}, "shares_of_the_highest_filled_state_percent": {"Se 4p": 94, "Ag 4d": 4, "the rest": 2}, "shares_of_the_lowest_empty_state_percent": {"Se 4p": 76, "Ag 4d": 17, "P 3p": 2, "the rest": 6}}, "structure": {"cell": {"a": 6.022, "b": 7.312, "c": 7.989, "alpha": 83.17, "beta": 97.42, "gamma": 80.21}, "sites": [["Ag", "1a", 0, 0, 0], ["Ag", "1h", 0.5, 0.5, 0.5], ["P", "2i", 0.1923, 0.7221, 0.7357], ["Se", "2i", 0.1236, 0.258, 0.1513], ["Se", "2i", 0.1448, 0.7465, 0.4561], ["Se", "2i", 0.3304, 0.9557, 0.8384], ["Se", "2i", 0.4305, 0.4494, 0.8032]], "relaxed_in": "r²SCAN+rVV10", "starting_structure": "a calculated one from the Alexandria database"}, "ground_state": {"method": "r²SCAN+rVV10", "program": "our DFT code", "energy_above_hull_meV_per_atom": 83, "magnetic_order": "none"}, "notes_on_the_results": {"notes": ["Part of P 3p lies far down, among the s bands, which pull its lower mark down to −13.3 eV, and can pull its centre too, which comes out at −6.70 eV, so neither is given as a value.", "The remaining notes are on the crystal's structure and ground state.", "The crystal's relaxation moved far from the starting structure."]}, "run_times": {"this_property": ["Our DFT code, r²SCAN+rVV10 single point with density of states (12 atoms, 80 k-points, 560-point k-mesh for the density of states): 82 s on 16 vCPUs (AMD EPYC)."]}}